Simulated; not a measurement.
{"formula": "Mg6SeS5", "space_group": "C2/m", "property": "spin–orbit splittings at the band edges", "method": {"name": "r²SCAN with spin–orbit coupling", "program": "dft", "known_error": "In our tests on 11 semiconductors with no atom heavier than tellurium, r²SCAN's split-off energies were typically 5% under the measured ones (in Carrier and Wei, arXiv:cond-mat/0403409), while its gaps are usually too narrow, and its spin splittings have had only one test against measurement (Sakano et al., arXiv:1205.3005)."}, "notes": ["The bands, and so the gap, were made self-consistent with spin–orbit coupling, with no atom moved.", "The crystal has an inversion, which with time reversal keeps every level twofold, so no band's spins are split.", "Coordinates of k are in the reciprocal axes of the conventional cell.", "The remaining notes are on the crystal's structure and ground state.", "The gap in r²SCAN is typically 20 to 30% too narrow, by our tests."], "values": {"r²SCAN_gap_without_the_coupling_eV": 3.23, "r²SCAN_gap_with_the_coupling_eV": 3.17, "valence_top_at": "Γ", "conduction_bottom_at": "zone-boundary point k = (0.5, 0.5, −0.5)", "valence_split_off_energy_eV": 0.17, "valence_spin_splitting_meV": 0, "valence_spin_splitting_coefficient_α_eV_Å": 0, "conduction_spin_splitting_meV": 0, "conduction_spin_splitting_coefficient_α_eV_Å": 0}, "structure": {"cell": {"a": 6.431, "b": 11.138, "c": 6.429, "beta": 109.48}, "sites": [["Mg", "4i", 0.2569, 0, 0.7463], ["Mg", "8j", 0.245, 0.3293, 0.7474], ["Se", "2a", 0, 0, 0], ["S", "2d", 0, 0.5, 0.5], ["S", "4g", 0, 0.3336, 0], ["S", "4h", 0, 0.1667, 0.5]], "relaxed_in": "r²SCAN", "starting_structure": "a calculated one from the Alexandria database"}, "ground_state": {"method": "r²SCAN", "program": "dft", "energy_above_hull_meV_per_atom": 9, "magnetic_order": "none"}, "notes_on_the_results": {"notes": ["Without the coupling, the valence edge at Γ has three levels within 29 meV. With it, the second pair of levels there lies 21 meV lower than the first, and the third 185 meV lower. That fits one threefold level which the crystal field has split, with a split-off energy of 173 meV, though the levels' orbitals weren't examined.", "Without the coupling, the conduction edge isn't a threefold level that lies clear of the other bands, so it gets no split-off energy."]}, "run_times": {"this_property": ["r²SCAN+SOC single point with band energies (12 atoms, 36 k-points, with a search for the band edges): 4.1 min on 16 vCPUs (Intel Xeon)."]}}